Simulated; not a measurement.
{"material": "amorphous Sc₀.₉Hf₀.₁O₀.₉₄N₀.₄ on GaN", "family": "amorphous insulators on GaN and silicon carbide", "design": {"channel": "GaN", "host": "Sc", "guest": "Hf", "share": 0.1, "nitrogen": 0.3}, "what": "one cell of amorphous Sc₀.₉Hf₀.₁O₀.₉₄N₀.₄", "formula": "Hf5Sc41N19O43", "method": "Quenched from the melt with the learned potential PET-MAD, which also gave the vibrations, and relaxed with its cell in r²SCAN (our DFT code). The gap with vibrations is from one snapshot, so its difference from the gap at rest is noisy. A gap is at Γ. It passes over one filled level for every 20 anions, and up to as many empty ones that are spread over fewer than ten atoms. The optical permittivity is from r²SCAN in VASP.", "check_against_measurements": {"summary": "Barriers for holes were compared with 18 photoemission values from three groups, mostly of simple oxides on GaN. A change of insulator within one group's values was 0.63 eV off, against 1.03 eV for predicting no change, but among the metal oxides alone it was hardly better than predicting no change. Barriers for electrons failed the same check (1.6 eV off, no better than no change), and oxynitrides, the interface's own dipole and the other properties are unchecked.", "properties": {"barrier for holes": {"bar": "missed, with an error in a change of 0.63 eV, where 0.5 was allowed and predicting no change gives 1.03", "least_change_taken_as_resolved": "0.65 eV"}}, "failed": {"barrier for electrons": "an error in a change of 1.63 eV, against a bar of 0.50 and 1.60 for predicting no change"}}, "known_limit": "Against 12 measured cases on GaN and SiC, ten of this method's conduction edges were within about 0.8 eV, as often high as low. MgO's was about 3 eV too low, and that of an oxide of Al and Ti 1.5 eV too high. So a change in the barrier for electrons between insulators was no better than predicting none.", "caveats": ["By our own rule, a cell is partly crystallised if its cations' strongest Bragg peak is over half a perfect crystal's. Glassy ones have 0.15 to 0.4 of it, and some lie between.", "The hybrid's gaps of these glasses can miss those of real films by about 2 eV either way. Silica's is 9.9 eV against a measured 8.9 (Afanas'ev and Stesmans, 2000), and MgO's barriers on GaN are 2.3 eV for holes and 0.1 for electrons, against a measured 1.2 and 2.8 (Supardan and colleagues, 2019)."], "quench_ps": 13.8, "partly_crystallised": false, "gap_ev": {"r2scan": 2.995, "hse06": 3.934, "dielectric_dependent_pbe0": 4.247, "dielectric_dependent_pbe0_with_vibrations": 3.997}, "cations": {"Hf": {"anions_around": 5.2, "median_bond_angstrom": 2.066}, "Sc": {"anions_around": 5.585, "median_bond_angstrom": 2.13}}, "largest_force_left_ev_angstrom": 0.035, "structure_from_learned_potential": {"lattice_angstrom": [[11.208, 0.0, 0.0], [0.0, 11.208, 0.0], [0.0, 0.0, 11.208]], "sites_fractional": [["N", 0.1516, 0.9152, 0.6177], ["O", 0.1711, 0.6025, 0.4917], ["O", 0.0431, 0.3907, 0.4826], ["Sc", 0.0669, 0.7893, 0.1825], ["N", 0.6478, 0.6368, 0.4732], ["O", 0.6383, 0.1421, 0.8505], ["Sc", 0.2234, 0.4248, 0.4306], ["Sc", 0.5786, 0.9977, 0.2958], ["Sc", 0.6331, 0.5755, 0.6454], ["O", 0.4972, 0.5606, 0.9341], ["Sc", 0.8341, 0.1061, 0.8311], ["O", 0.7536, 0.969, 0.7517], ["N", 0.8977, 0.7722, 0.0929], ["Sc", 0.904, 0.5893, 0.1632], ["Sc", 0.1243, 0.4382, 0.0867], ["O", 0.0719, 0.2725, 0.7178], ["Sc", 0.2851, 0.9203, 0.7514], ["Sc", 0.4196, 0.1437, 0.4635], ["N", 0.6626, 0.8448, 0.2498], ["O", 0.7413, 0.4219, 0.826], ["Sc", 0.4445, 0.1241, 0.7821], ["Sc", 0.3206, 0.9518, 0.0546], ["Sc", 0.3187, 0.8844, 0.3868], ["Sc", 0.8133, 0.3973, 0.9974], ["N", 0.0089, 0.1875, 0.2667], ["N", 0.2554, 0.7328, 0.7839], ["Sc", 0.1693, 0.1119, 0.565], ["O", 0.8309, 0.4874, 0.5955], ["O", 0.2175, 0.5066, 0.9448], ["N", 0.4742, 0.6191, 0.2075], ["Hf", 0.6605, 0.2626, 0.2926], ["N", 0.4792, 0.9184, 0.7563], ["O", 0.7921, 0.2036, 0.6746], ["O", 0.9408, 0.7924, 0.8286], ["Sc", 0.3833, 0.4358, 0.9063], ["N", 0.153, 0.8481, 0.039], ["Sc", 0.9843, 0.1853, 0.0768], ["N", 0.5175, 0.1748, 0.6186], ["O", 0.2893, 0.2702, 0.508], ["Hf", 0.9842, 0.3589, 0.3054], ["N", 0.9433, 0.4028, 0.1337], ["O", 0.0053, 0.0661, 0.8807], ["O", 0.8394, 0.2205, 0.9734], ["Sc", 0.6426, 0.2966, 0.7431], ["Sc", 0.754, 0.4868, 0.4228], ["Sc", 0.7781, 0.7227, 0.9634], ["Hf", 0.8732, 0.5368, 0.7634], ["N", 0.6931, 0.8773, 0.5447], ["O", 0.7778, 0.9819, 0.9843], ["O", 0.2954, 0.4651, 0.7224], ["Sc", 0.1216, 0.4441, 0.795], ["N", 0.6062, 0.4367, 0.3167], ["Sc", 0.6767, 0.1466, 0.0446], ["Sc", 0.8652, 0.1038, 0.3643], ["O", 0.2782, 0.1222, 0.7053], ["O", 0.9936, 0.0039, 0.1288], ["Sc", 0.2236, 0.6952, 0.9742], ["Sc", 0.0778, 0.7572, 0.712], ["O", 0.255, 0.0603, 0.4117], ["O", 0.8202, 0.3059, 0.3886], ["O", 0.6596, 0.3182, 0.1088], ["O", 0.4909, 0.1827, 0.2951], ["Sc", 0.5543, 0.4844, 0.1176], ["Hf", 0.3104, 0.6214, 0.6074], ["O", 0.4712, 0.9683, 0.4563], ["O", 0.0945, 0.618, 0.1274], ["O", 0.1364, 0.8772, 0.3304], ["O", 0.7508, 0.566, 0.0528], ["O", 0.2598, 0.1006, 0.1478], ["Sc", 0.0243, 0.9077, 0.4813], ["O", 0.4562, 0.3044, 0.8093], ["Sc", 0.8076, 0.8218, 0.6772], ["Sc", 0.9936, 0.9063, 0.9692], ["O", 0.6817, 0.1181, 0.4272], ["O", 0.4866, 0.6687, 0.6829], ["Sc", 0.5202, 0.8319, 0.5797], ["O", 0.8871, 0.9183, 0.347], ["O", 0.4066, 0.8978, 0.2306], ["O", 0.7474, 0.6707, 0.7684], ["Sc", 0.4096, 0.1947, 0.1283], ["Sc", 0.8116, 0.9298, 0.1661], ["O", 0.3835, 0.7454, 0.4846], ["N", 0.5046, 0.0596, 0.0412], ["Sc", 0.518, 0.7768, 0.1434], ["N", 0.0406, 0.5733, 0.6987], ["Sc", 0.9431, 0.2651, 0.5882], ["O", 0.2758, 0.0304, 0.899], ["O", 0.381, 0.7811, 0.0058], ["O", 0.125, 0.2708, 0.9858], ["O", 0.9632, 0.4656, 0.8996], ["O", 0.5833, 0.4133, 0.6228], ["Sc", 0.7544, 0.7825, 0.3989], ["Sc", 0.4685, 0.7248, 0.8568], ["Sc", 0.6123, 0.9571, 0.891], ["Sc", 0.6703, 0.0657, 0.5964], ["O", 0.9421, 0.7644, 0.5623], ["Hf", 0.5016, 0.5742, 0.3791], ["N", 0.9872, 0.1005, 0.5146], ["Sc", 0.4096, 0.3546, 0.6247], ["O", 0.4141, 0.3658, 0.0701], ["N", 0.3834, 0.4937, 0.4952], ["O", 0.6124, 0.7888, 0.9639], ["Sc", 0.9966, 0.575, 0.5125], ["Sc", 0.1354, 0.059, 0.2635], ["O", 0.1616, 0.4039, 0.2642], ["Sc", 0.1523, 0.1581, 0.8486], ["N", 0.7382, 0.1025, 0.2108], ["N", 0.8947, 0.574, 0.346]]}, "structure_after_r2scan": {"lattice_angstrom": [[11.193, -0.162, -0.131], [-0.162, 11.339, 0.221], [-0.131, 0.221, 11.092]], "sites_fractional": [["N", 0.1536, 0.9296, 0.6261], ["O", 0.1723, 0.6027, 0.4808], ["O", 0.0472, 0.3941, 0.4748], ["Sc", 0.0682, 0.7915, 0.1817], ["N", 0.6507, 0.6241, 0.478], ["O", 0.6414, 0.1386, 0.845], ["Sc", 0.2236, 0.4305, 0.4217], ["Sc", 0.5876, 0.9898, 0.3098], ["Sc", 0.6226, 0.5707, 0.6542], ["O", 0.4974, 0.5608, 0.9367], ["Sc", 0.8319, 0.1107, 0.8282], ["O", 0.7548, 0.9671, 0.7536], ["N", 0.895, 0.7721, 0.0906], ["Sc", 0.8985, 0.5927, 0.1717], ["Sc", 0.1122, 0.4474, 0.0819], ["O", 0.0542, 0.2831, 0.7234], ["Sc", 0.291, 0.9111, 0.7514], ["Sc", 0.4212, 0.1477, 0.4568], ["N", 0.6655, 0.8408, 0.2538], ["O", 0.7371, 0.4218, 0.8232], ["Sc", 0.4372, 0.1295, 0.8039], ["Sc", 0.3232, 0.9535, 0.0492], ["Sc", 0.3208, 0.8912, 0.3861], ["Sc", 0.8096, 0.397, 0.0011], ["N", 0.0063, 0.1792, 0.2531], ["N", 0.2574, 0.7321, 0.7872], ["Sc", 0.1745, 0.1218, 0.5633], ["O", 0.8465, 0.4629, 0.5946], ["O", 0.2199, 0.5118, 0.9484], ["N", 0.4815, 0.6134, 0.2086], ["Hf", 0.665, 0.2574, 0.2906], ["N", 0.4839, 0.9161, 0.7516], ["O", 0.7869, 0.2015, 0.6682], ["O", 0.9429, 0.7944, 0.8281], ["Sc", 0.3822, 0.4345, 0.9077], ["N", 0.1548, 0.8484, 0.0329], ["Sc", 0.9874, 0.174, 0.0632], ["N", 0.5103, 0.1749, 0.6213], ["O", 0.2908, 0.2723, 0.4896], ["Hf", 0.9903, 0.3422, 0.3013], ["N", 0.9353, 0.4118, 0.142], ["O", 0.0029, 0.0732, 0.8887], ["O", 0.8387, 0.224, 0.9717], ["Sc", 0.64, 0.2933, 0.7364], ["Sc", 0.7597, 0.4819, 0.4282], ["Sc", 0.7769, 0.7151, 0.9596], ["Hf", 0.8746, 0.5296, 0.7589], ["N", 0.6919, 0.8711, 0.5422], ["O", 0.7762, 0.9902, 0.9872], ["O", 0.2915, 0.4599, 0.7278], ["Sc", 0.1212, 0.4429, 0.8004], ["N", 0.6095, 0.4251, 0.3195], ["Sc", 0.6762, 0.145, 0.0414], ["Sc", 0.8631, 0.0971, 0.3695], ["O", 0.2763, 0.1784, 0.7101], ["O", 0.999, 0.9934, 0.1287], ["Sc", 0.2242, 0.6961, 0.9789], ["Sc", 0.0769, 0.7579, 0.7154], ["O", 0.2558, 0.0611, 0.4116], ["O", 0.8262, 0.3025, 0.3876], ["O", 0.6607, 0.3139, 0.1072], ["O", 0.4961, 0.1744, 0.2881], ["Sc", 0.5586, 0.4838, 0.1162], ["Hf", 0.3063, 0.6177, 0.6072], ["O", 0.474, 0.9737, 0.4632], ["O", 0.0903, 0.622, 0.1289], ["O", 0.1388, 0.8772, 0.3313], ["O", 0.7463, 0.5618, 0.0551], ["O", 0.2596, 0.0956, 0.1398], ["Sc", 0.0304, 0.9128, 0.4825], ["O", 0.4635, 0.3062, 0.8186], ["Sc", 0.8099, 0.8248, 0.677], ["Sc", 0.9924, 0.906, 0.9659], ["O", 0.6837, 0.1169, 0.4326], ["O", 0.4842, 0.6672, 0.6873], ["Sc", 0.5174, 0.8304, 0.5843], ["O", 0.89, 0.9215, 0.3506], ["O", 0.4141, 0.898, 0.2317], ["O", 0.7549, 0.6636, 0.7624], ["Sc", 0.4109, 0.1934, 0.1225], ["Sc", 0.8122, 0.9279, 0.1668], ["O", 0.3655, 0.7602, 0.5015], ["N", 0.4946, 0.0679, 0.0204], ["Sc", 0.5198, 0.7758, 0.1482], ["N", 0.0446, 0.5763, 0.6981], ["Sc", 0.9369, 0.2712, 0.5834], ["O", 0.2793, 0.0319, 0.8831], ["O", 0.383, 0.7846, 0.0078], ["O", 0.1247, 0.278, 0.9773], ["O", 0.9632, 0.4694, 0.9056], ["O", 0.5729, 0.4121, 0.6218], ["Sc", 0.7605, 0.7707, 0.4025], ["Sc", 0.4668, 0.7237, 0.8608], ["Sc", 0.6147, 0.9556, 0.887], ["Sc", 0.656, 0.0618, 0.6034], ["O", 0.9459, 0.7717, 0.5663], ["Hf", 0.5095, 0.5555, 0.3799], ["N", 0.9934, 0.1081, 0.5124], ["Sc", 0.3963, 0.3428, 0.6307], ["O", 0.4166, 0.365, 0.0737], ["N", 0.38, 0.4974, 0.5001], ["O", 0.6163, 0.7873, 0.9636], ["Sc", 0.0021, 0.5737, 0.5094], ["Sc", 0.1352, 0.0571, 0.2591], ["O", 0.1624, 0.4002, 0.2547], ["Sc", 0.1506, 0.1667, 0.8436], ["N", 0.7343, 0.0945, 0.2126], ["N", 0.8832, 0.5995, 0.3549]]}, "run_times": ["r²SCAN and HSE06 on the channel's crystal in our DFT code (4 atoms): 11 s on 16 vCPUs (Intel Xeon).", "melt, quench and vibrations of the glass with PET-MAD, 6 runs (108 atoms): 833 to 1,742 s each on 4 vCPUs (AMD EPYC, Intel Xeon).", "r²SCAN relaxation of the glass in our DFT code, 6 runs (108 atoms): 152 to 447 s each on 16 vCPUs (Intel Xeon).", "levels of the glass in our DFT code, once with HSE06 and twice with dielectric-dependent PBE0, 6 runs (108 atoms): 339 to 710 s each on 16 vCPUs (Intel Xeon).", "melt and quench of the insulator on the channel with PET-MAD, 10 runs (291 atoms): 567 to 2,754 s each on 16 vCPUs (AMD EPYC, Intel Xeon).", "r²SCAN relaxation of the stack in our DFT code, 10 runs (381 atoms): 418 to 857 s each on 16 vCPUs (Intel Xeon)."]}